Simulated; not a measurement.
{"formula": "EuAgP4O12", "space_group": "P2_1/c", "property": "electric field gradients and quadrupole couplings", "method": {"name": "r²SCAN", "program": "dft", "known_error": "In our tests on 74 crystals, none a known magnet or with a U, 83 quadrupole couplings lay typically 10% from the measured ones, but small ones can be far off, and in four salts with nearly degenerate d orbitals Fe's Mössbauer splittings were mostly 1.6 to 3 times too large."}, "notes": ["The gradients are for atoms at rest. Vzz is the tensor's principal value of largest size. A coupling is the size of eQVzz/h, for the isotope's tabulated quadrupole moment Q (Stone, IAEA, INDC(NDS)-0833, 2021). A site's number counts its element's sites in the structure's order.", "Spin–orbit coupling is left out, which can move the gradients at and beside Eu. In our tests it moved some heavy elements' by next to nothing, and Bi's in Bi₂Se₃ by over half.", "The gradients are those of the magnetic state, whose order, uneven filling of the orbitals or slight distortion can give a site a gradient or an asymmetry that the structure's symmetry forbids. Where it makes a site's atoms differ, the largest is given. An NQR line leaves out the hyperfine field of that order, which would split it.", "The remaining notes are on the crystal's structure and ground state.", "r²SCAN puts Eu's filled 4f levels too high, which narrows the gap of a compound of divalent Eu or closes it, and its volume can be 5% too small. It also binds trivalent Eu too weakly, by about 0.6 eV for each Eu atom beyond its usual error, in our test against measurement.", "Beside the open 4f shell of trivalent Ce, Eu or Yb, the gap in r²SCAN usually opens at the 4f levels, and was 4 to 8 times too narrow in our tests on five oxides.", "r²SCAN can choose the wrong magnetic order, or give one to a crystal that really has none."], "caution": "The crystal's structure or ground state is in some doubt; see the notes after the results.", "structure": {"cell": {"a": 7.245, "b": 13.119, "c": 12.327, "beta": 126.63}, "sites": [["Ag", "4e", 0.0667, 0.2233, 0.0652], ["Eu", "4e", 0.4908, 0.2173, 0.9772], ["P", "4e", 0.0322, 0.5898, 0.7992], ["P", "4e", 0.0476, 0.6273, 0.1962], ["P", "4e", 0.3609, 0.6145, 0.7375], ["P", "4e", 0.5015, 0.6006, 0.2543], ["O", "4e", 0.0856, 0.0216, 0.3655], ["O", "4e", 0.114, 0.2107, 0.3916], ["O", "4e", 0.1241, 0.5801, 0.7095], ["O", "4e", 0.1653, 0.6309, 0.3445], ["O", "4e", 0.1772, 0.662, 0.9143], ["O", "4e", 0.2201, 0.108, 0.794], ["O", "4e", 0.2331, 0.6236, 0.1653], ["O", "4e", 0.3041, 0.6441, 0.6039], ["O", "4e", 0.387, 0.1062, 0.0974], ["O", "4e", 0.3971, 0.1663, 0.2977], ["O", "4e", 0.482, 0.6899, 0.849], ["O", "4e", 0.49, 0.0133, 0.7063]], "relaxed_in": "r²SCAN", "starting_structure": "a measured one from the Crystallography Open Database"}, "values": {"sites": {"Ag": {"Vzz_1e21_V_per_m2": 3.72, "asymmetry": 0.57}, "Eu": {"Vzz_1e21_V_per_m2": null}, "P1": {"Vzz_1e21_V_per_m2": -6.94, "asymmetry": 0.6}, "P2": {"Vzz_1e21_V_per_m2": -7.26, "asymmetry": 0.62}, "P3": {"Vzz_1e21_V_per_m2": -6.98, "asymmetry": 0.7}, "P4": {"Vzz_1e21_V_per_m2": -6.71, "asymmetry": 0.5}, "O1": {"Vzz_1e21_V_per_m2": 13.5, "asymmetry": 0.36, "Vzz_axis": "at 25° to its shortest bond (to P)", "isotope": "17O", "quadrupole_coupling_size_MHz": 8.33, "highest_NQR_line_MHz": 2.44}, "O2": {"Vzz_1e21_V_per_m2": 8.51, "asymmetry": 0.34, "Vzz_axis": "towards a neighbouring P", "isotope": "17O", "quadrupole_coupling_size_MHz": 5.27, "highest_NQR_line_MHz": 1.55}, "O3": {"Vzz_1e21_V_per_m2": 13.4, "asymmetry": 0.38, "Vzz_axis": "at 23° to its shortest bond (to P)", "isotope": "17O", "quadrupole_coupling_size_MHz": 8.29, "highest_NQR_line_MHz": 2.42}, "O4": {"Vzz_1e21_V_per_m2": 8.01, "asymmetry": 0.25, "Vzz_axis": "towards a neighbouring P", "isotope": "17O", "quadrupole_coupling_size_MHz": 4.96, "highest_NQR_line_MHz": 1.47}, "O5": {"Vzz_1e21_V_per_m2": 8.49, "asymmetry": 0.42, "Vzz_axis": "towards a neighbouring P", "isotope": "17O", "quadrupole_coupling_size_MHz": 5.26, "highest_NQR_line_MHz": 1.53}, "O6": {"Vzz_1e21_V_per_m2": 8.45, "asymmetry": 0.06, "Vzz_axis": "towards a neighbouring P", "isotope": "17O", "quadrupole_coupling_size_MHz": 5.23, "highest_NQR_line_MHz": 1.57}, "O7": {"Vzz_1e21_V_per_m2": 13.6, "asymmetry": 0.34, "Vzz_axis": "at 22° to its shortest bond (to P)", "isotope": "17O", "quadrupole_coupling_size_MHz": 8.45, "highest_NQR_line_MHz": 2.48}, "O8": {"Vzz_1e21_V_per_m2": 8.36, "asymmetry": 0.39, "Vzz_axis": "towards a neighbouring P", "isotope": "17O", "quadrupole_coupling_size_MHz": 5.17, "highest_NQR_line_MHz": 1.51}, "O9": {"Vzz_1e21_V_per_m2": 8.1, "asymmetry": 0.31, "Vzz_axis": "towards a neighbouring P", "isotope": "17O", "quadrupole_coupling_size_MHz": 5.01, "highest_NQR_line_MHz": 1.48}, "O10": {"Vzz_1e21_V_per_m2": 8.33, "asymmetry": 0.41, "Vzz_axis": "towards a neighbouring P", "isotope": "17O", "quadrupole_coupling_size_MHz": 5.16, "highest_NQR_line_MHz": 1.5}, "O11": {"Vzz_1e21_V_per_m2": 8.46, "asymmetry": 0.16, "Vzz_axis": "towards a neighbouring P", "isotope": "17O", "quadrupole_coupling_size_MHz": 5.24, "highest_NQR_line_MHz": 1.56}, "O12": {"Vzz_1e21_V_per_m2": 14.0, "asymmetry": 0.35, "Vzz_axis": "at 20° to its shortest bond (to P)", "isotope": "17O", "quadrupole_coupling_size_MHz": 8.69, "highest_NQR_line_MHz": 2.55}}}, "ground_state": {"method": "r²SCAN", "program": "dft", "energy_above_hull_meV_per_atom": 0, "magnetic_order": "ferromagnetic", "kind_of_order_is_decided_in_this_method": false}, "notes_on_the_results": {"notes": ["In 10²¹ V/m², Vzz comes out as +10.8 (asymmetry 0.62) at Eu. That isn't given as a value, since the f shell isn't half full, and this calculation can't be relied on for which of its orbitals are filled.", "By Löwdin's projections, O1's p orbital along the axis of Vzz holds 1.47 electrons, and the two across it 1.80 each on average; O12's p orbital along the axis of Vzz holds 1.48 electrons, and the two across it 1.81 each on average; O7's p orbital along the axis of Vzz holds 1.48 electrons, and the two across it 1.81 each on average. These counts move charge from anions to cations, so they compare only between sites with like neighbours, and to about 0.03 electron. In our tests such counts followed large changes of a gradient, but not always those of about 10%.", "The remaining notes are on the crystal's structure and ground state.", "Its Eu has a moment of about 6 μB, which marks it as trivalent, or nearly so. The real trivalent ion has no moment in its ground state, since its orbital moment, which is left out here, cancels its spin. r²SCAN also puts its one empty majority-spin 4f level at or just above the Fermi level, which closes any real gap or makes it far too narrow.", "The magnetic order is undecided, since the lowest states are too close to rank with confidence."]}, "run_times": {"this_property": ["r²SCAN single point with electric field gradients, 2 runs (72 atoms, spin-polarised): 8.4 min (72 k-points) and 18 min (120 k-points) on 16 vCPUs (AMD EPYC).", "r²SCAN single point (72 atoms, 96 k-points, spin-polarised): 17 min on 16 vCPUs (AMD EPYC).", "Together these used 12 vCPU-hours."]}}